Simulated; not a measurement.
{"formula": "C20H12FeN8Pt", "space_group": "P-1", "property": "band gap", "method": {"name": "HSE06, without phonons or spin–orbit coupling, but for the values that name the coupling", "program": "dft", "known_error": "In our tests on eight compounds of Cr, Fe, Co or Ni without moments, HSE06's gap was always wider than the measured one, by 0.5 to 2.3 eV, about as much as it lay above plain r²SCAN's."}, "notes": ["If this gap lies between the filled and the empty d levels of Fe, HSE06 may overstate it, since in pyrite it sets such levels over 1 eV farther apart than GW does (Zhang and Jiang, 2021, Front. Chem. 9, 747972).", "The change that spin–orbit coupling makes to the gap is from HSE06 made self-consistent with it.", "Coordinates of k are in the reciprocal axes of the conventional cell."], "structure": {"cell": {"a": 7.058, "b": 7.068, "c": 9.916, "alpha": 72.4, "beta": 74.95, "gamma": 89.86}, "sites": [["Fe", "1a", 0, 0, 0], ["Pt", "1e", 0.5, 0.5, 0], ["C", "2i", 0.0571, 0.2393, 0.4907], ["C", "2i", 0.0802, 0.6138, 0.7109], ["C", "2i", 0.0805, 0.3221, 0.3391], ["C", "2i", 0.1308, 0.7806, 0.4091], ["C", "2i", 0.1407, 0.8612, 0.2589], ["C", "2i", 0.213, 0.1738, 0.5536], ["C", "2i", 0.2677, 0.6332, 0.6109], ["C", "2i", 0.295, 0.7168, 0.4618], ["C", "2i", 0.3057, 0.6997, 0.9762], ["C", "2i", 0.3188, 0.3063, 0.9777], ["N", "2i", 0.0161, 0.0916, 0.7896], ["N", "2i", 0.188, 0.8145, 0.9733], ["N", "2i", 0.1968, 0.1073, 0.6946], ["N", "2i", 0.2033, 0.1929, 0.974], ["H", "2i", 0.0635, 0.5477, 0.8275], ["H", "2i", 0.2254, 0.3368, 0.2626], ["H", "2i", 0.2803, 0.8841, 0.176], ["H", "2i", 0.3602, 0.178, 0.4828], ["H", "2i", 0.3908, 0.5798, 0.6544], ["H", "2i", 0.439, 0.7348, 0.3838]], "relaxed_in": "r²SCAN+rVV10", "starting_structure": "a measured one from the Crystallography Open Database"}, "values": {"band_gap_eV": 2.84, "gap_type": "direct", "valence_top_at": "zone-boundary point k = (0, 0, 0.5)", "conduction_bottom_at": "zone-boundary point k = (0, 0, 0.5)", "least_direct_gap_eV": 2.84, "band_gap_with_spin_orbit_eV": 2.79, "least_direct_gap_with_spin_orbit_eV": 2.79}, "ground_state": {"method": "r²SCAN+rVV10", "program": "dft", "energy_above_hull_meV_per_atom": 250, "band_gap_eV": 1.65, "band_gap_with_spin_orbit_eV": 1.6, "magnetic_order": "none"}, "run_times": {"this_property": ["HSE06 single point with band energies (42 atoms, 30 k-points, bands at 7 k-points): 41 s on 32 vCPUs (AMD EPYC).", "HSE06 single point with band energies (42 atoms, 12 k-points, bands at 2 k-points): 17 s on 16 vCPUs (AMD EPYC).", "HSE06+SOC single point with band energies (42 atoms, 12 k-points, bands at 2 k-points): 1.9 min on 32 vCPUs (AMD EPYC).", "Together these used 87 vCPU-minutes."]}}